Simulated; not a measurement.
{"formula": "ZnTi4N3", "space_group": "P6_3/mmc", "property": "band gap", "method": {"name": "HSE06, without phonons or spin–orbit coupling", "program": "dft", "known_error": "In our tests HSE06 closed several narrow gaps, of up to 0.3 eV, and an optical one of 0.75 eV. A zero can also be false where the real crystal has a lower symmetry."}, "notes": ["The calculation keeps the crystal's symmetry, so it could miss a gap that needs orbitals or charges to order, or atoms to pair."], "values": {"band_gap_eV": 0.0}, "structure": {"cell": {"a": 2.993, "c": 23.133}, "sites": [["Zn", "2c", "1/3", "2/3", 0.25], ["Ti", "4e", 0, 0, 0.1547], ["Ti", "4f", "1/3", "2/3", 0.054], ["N", "2a", 0, 0, 0], ["N", "4f", "1/3", "2/3", 0.6065]], "relaxed_in": "r²SCAN", "starting_structure": "a calculated one from the Open Quantum Materials Database"}, "ground_state": {"method": "r²SCAN", "program": "dft", "energy_above_hull_meV_per_atom": 26, "band_gap_eV": 0.0, "magnetic_order": "none"}, "run_times": {"this_property": ["HSE06 single point with band energies (16 atoms, 162 k-points, bands at 5 k-points): 3.1 min on 16 vCPUs (AMD EPYC).", "HSE06 single point (16 atoms, 162 k-points): 79 s on 16 vCPUs (AMD EPYC).", "Together these used 70 vCPU-minutes."]}}